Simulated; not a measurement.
{"formula": "Ba3La2Ti2Nb2O15", "space_group": "P-3m1", "property": "electric field gradients and quadrupole couplings", "method": {"name": "r²SCAN", "program": "dft", "known_error": "In our tests on 74 crystals, 83 quadrupole couplings of various elements lay typically 10% from the measured ones, and within 25% four times in five, though small ones can be far off."}, "notes": ["The gradients are for atoms at rest. Vzz is the tensor's principal value of largest size. A coupling is the size of eQVzz/h, for the isotope's tabulated quadrupole moment Q (Stone, IAEA, INDC(NDS)-0833, 2021). A site's number counts its element's sites in the structure's order.", "The remaining notes are on the crystal's structure and ground state.", "The gap in r²SCAN is typically 20 to 30% too narrow, by our tests."], "values": {"sites": {"Ba1": {"Vzz_1e21_V_per_m2": -1.44, "asymmetry": 0.0, "isotope": "137Ba", "quadrupole_coupling_size_MHz": 8.23, "highest_NQR_line_MHz": 4.11}, "Ba2": {"Vzz_1e21_V_per_m2": 0.23, "asymmetry": 0.0, "isotope": "137Ba", "quadrupole_coupling_size_MHz": 1.32, "highest_NQR_line_MHz": 0.661}, "La": {"Vzz_1e21_V_per_m2": -7.15, "asymmetry": 0.0, "isotope": "139La", "quadrupole_coupling_size_MHz": 35.6, "highest_NQR_line_MHz": 7.63}, "Ti": {"Vzz_1e21_V_per_m2": 0.77, "asymmetry": 0.0, "isotope": "49Ti", "quadrupole_coupling_size_MHz": 4.62, "highest_NQR_line_MHz": 0.99}, "Nb": {"Vzz_1e21_V_per_m2": 8.91, "asymmetry": 0.0, "Vzz_axis": "along c", "isotope": "93Nb", "quadrupole_coupling_size_MHz": 69.0, "highest_NQR_line_MHz": 11.5}, "O1": {"Vzz_1e21_V_per_m2": -2.54, "asymmetry": 0.35, "isotope": "17O", "quadrupole_coupling_size_MHz": 1.57, "highest_NQR_line_MHz": 0.46}, "O2": {"Vzz_1e21_V_per_m2": -2.6, "asymmetry": 0.26, "isotope": "17O", "quadrupole_coupling_size_MHz": 1.61, "highest_NQR_line_MHz": 0.475}, "O3": {"Vzz_1e21_V_per_m2": -2.17, "asymmetry": 0.56, "isotope": "17O", "quadrupole_coupling_size_MHz": 1.34, "highest_NQR_line_MHz": 0.382}}}, "structure": {"cell": {"a": 5.666, "c": 11.586}, "sites": [["Ba", "1a", 0, 0, 0], ["Ba", "2d", "1/3", "2/3", 0.4231], ["La", "2d", "1/3", "2/3", 0.7877], ["Ti", "2d", "1/3", "2/3", 0.0976], ["Nb", "2c", 0, 0, 0.3078], ["O", "3e", 0.5, 0, 0], ["O", "6i", 0.169, 0.831, 0.1927], ["O", "6i", 0.1706, 0.8294, 0.6197]], "relaxed_in": "r²SCAN", "starting_structure": "a calculated one from the Materials Project"}, "ground_state": {"method": "r²SCAN", "program": "dft", "energy_above_hull_meV_per_atom": 28, "magnetic_order": "none"}, "notes_on_the_results": {"notes": ["By Löwdin's projections, Nb's d orbitals hold 3.12 electrons, and dxy + dx²−y² − (dxz + dyz)/2 − dz² is +0.10, with z along the axis of Vzz. These counts move charge from anions to cations, so they compare only between sites with like neighbours, and to about 0.03 electron. A positive imbalance makes Vzz more positive, but uneven p orbitals, which aren't counted, often outweigh it."]}, "run_times": {"this_property": ["r²SCAN single point with electric field gradients (24 atoms, 196 k-points): 9 s on 16 vCPUs (AMD EPYC).", "r²SCAN single point (24 atoms, 196 k-points): 13 s on 16 vCPUs (AMD EPYC).", "Together these used 5.9 vCPU-minutes."]}}